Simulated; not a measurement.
{"formula": "HfRhGa5", "space_group": "P4/mmm", "property": "orbital make-up of the electronic states", "method": {"name": "r²SCAN, with Löwdin's projections of the states", "program": "our DFT code", "known_error": "In our tests on 61 crystals, our DFT code and VASP agreed within 0.05 eV on a centre and 1 point on a share nine times in ten, but another choice of orbitals often changes a share by 10 to 60% of itself, and typically moves a centre by 0.1 eV, or by 0.3 for an early metal's d and 0.7 for a metal's p."}, "notes": ["Our DFT code projects the states on free atoms' orbitals, made orthogonal by Löwdin's method, and our own script averages over energy, so counts and shares are approximate.", "A shell's centre is the mean energy of the middle 80% of its filled states, over all its element's atoms, and its marks are the means around their 10% and 90% points. Its count includes its share of the bonds, so a formally empty shell has one too.", "Energies are from the Fermi level, and states are counted down to −12 eV, or −17 for Hf 5d, Ga 4s and Ga 4p. A shell may have gaps between its marks, so its centre is a mean and needn't be a level. Weight in a distant band can pull a mark far out, and the centre too.", "Densities of states are of both spins, and are converged to about 5%, except beside narrow peaks and in dips. Those at the Fermi level are averaged over about 0.1 eV, so beside a steep edge they take in its tail.", "The rest of the states lies in shells that aren't named, such as most elements' outer s, or in no orbital, as between the atoms. Most metals' empty p shells aren't projected on, so their neighbours' counts and shares take in part of that weight.", "These states are calculated without spin–orbit coupling, which would split Hf 5d."], "structure": {"cell": {"a": 4.2, "c": 6.614}, "sites": [["Hf", "1a", 0, 0, 0], ["Rh", "1b", 0, 0, 0.5], ["Ga", "1c", 0.5, 0.5, 0], ["Ga", "4i", 0, 0.5, 0.2933]], "relaxed_in": "r²SCAN", "starting_structure": "a calculated one, made by putting other elements into a structure from the Materials Project or the Crystallography Open Database and relaxing it with the learned potential PET-OMat"}, "values": {"filled_shells": {"Hf 5d": {"electrons_per_atom": 3.3, "centre_eV": -3.21, "lower_mark_eV": -7.4, "upper_mark_eV": -0.7}, "Rh 4d": {"electrons_per_atom": 8.4, "centre_eV": -3.45, "lower_mark_eV": -5.6, "upper_mark_eV": -1.6}, "Ga 4s": {"electrons_per_atom": 1.0, "centre_eV": -7.2, "lower_mark_eV": -10.4, "upper_mark_eV": -3.0}, "Ga 4p": {"electrons_per_atom": 2.0, "centre_eV": -4.3, "lower_mark_eV": -9.0, "upper_mark_eV": -1.1}}, "states_at_the_fermi_level_per_eV_per_atom": 0.3, "mean_states_per_eV_per_atom_in_ranges_from_the_fermi_level": {"−1.5 to 0 eV": 0.31, "−0.3 to 0 eV": 0.3, "0 to 0.3 eV": 0.33, "0 to 1.5 eV": 0.41}, "shares_at_the_fermi_level_percent": {"Ga 4p": 41, "Hf 5d": 25, "Ga 4s": 15, "Rh 4d": 14, "the rest": 5}, "states_at_the_fermi_level_per_eV_per_atom_of_its_element": {"Hf 5d": 0.53, "Rh 4d": 0.3, "Ga 4s": 0.063, "Ga 4p": 0.18}}, "ground_state": {"method": "r²SCAN", "program": "our DFT code", "energy_above_hull_meV_per_atom": 0, "magnetic_order": "none"}, "notes_on_the_results": {"notes": ["Within 1.5 eV of the Fermi level the density of states, per eV and atom and averaged over about 0.1 eV, is highest (0.58) at the upper end of that range. Within 1.5 eV of the Fermi level it is lowest (0.28) at −0.35 eV."]}, "run_times": {"this_property": ["Our DFT code, r²SCAN single point with density of states (7 atoms, 486 k-points, 2,560-point k-mesh for the density of states): 44 s on 4 vCPUs (AMD EPYC)."]}}